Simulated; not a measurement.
{"formula": "DyAgPb", "space_group": "P6_3mc", "property": "orbital make-up of the electronic states", "method": {"name": "r²SCAN, with Löwdin's projections of the states", "program": "our DFT code", "known_error": "In our tests on 61 crystals, our DFT code and VASP agreed within 0.05 eV on a centre and 1 point on a share nine times in ten, but another choice of orbitals often changes a share by 10 to 60% of itself, and typically moves a centre by 0.1 eV, or by 0.3 for an early metal's d and 0.7 for a metal's p."}, "notes": ["Our DFT code projects the states on free atoms' orbitals, made orthogonal by Löwdin's method, and our own script averages over energy, so counts and shares are approximate.", "A shell's centre is the mean energy of the middle 80% of its filled states, over all its element's atoms, and its marks are the means around their 10% and 90% points. Its count includes its share of the bonds, so a formally empty shell has one too.", "Energies are from the Fermi level, and states are counted down to −12 eV, or −17 for Dy 5d, Pb 6s and Pb 6p. A shell may have gaps between its marks, so its centre is a mean and needn't be a level. Weight in a distant band can pull a mark far out, and the centre too.", "Densities of states are of both spins, and are converged to about 5%, except beside narrow peaks and in dips. Those at the Fermi level are averaged over about 0.1 eV, so beside a steep edge they take in its tail.", "The rest of the states lies in shells that aren't named, such as most elements' outer s, or in no orbital, as between the atoms. Most metals' empty p shells aren't projected on, so their neighbours' counts and shares take in part of that weight.", "The d shell of Dy is wide enough to take in part of the neighbours' states, so its weight in the filled states and at the Fermi level can be too high.", "These states are calculated without spin–orbit coupling, which would split Pb 6p.", "The remaining notes are on the crystal's structure and ground state.", "Dy is calculated as trivalent, with its 4f electrons held in the core, so their moment and levels are left out. Its PAW file is pslibrary's, regenerated with an added f projector that was set by agreement with VASP.", "The ground state's values with spin–orbit coupling are our DFT code's without it, plus the changes that VASP finds in r²SCAN, since our DFT code can't add it with our PAW files that hold 4f electrons in the core."], "caution": "The crystal's structure or ground state is in some doubt; see the notes after the results.", "values": {"filled_shells": {"Dy 5d": {"electrons_per_atom": 2.1, "centre_eV": -2.49, "lower_mark_eV": -7.4, "upper_mark_eV": -0.8}, "Ag 4d": {"electrons_per_atom": 9.7, "centre_eV": -5.55, "lower_mark_eV": -5.9, "upper_mark_eV": -4.9}, "Pb 6s": {"electrons_per_atom": 1.5, "centre_eV": -9.42, "lower_mark_eV": -10.1, "upper_mark_eV": -5.4}, "Pb 6p": {"electrons_per_atom": 3.3, "centre_eV": -2.61, "lower_mark_eV": -5.5, "upper_mark_eV": -1.1}}, "states_at_the_fermi_level_per_eV_per_atom": 0.13, "mean_states_per_eV_per_atom_in_ranges_from_the_fermi_level": {"−1.5 to 0 eV": 0.42, "−0.3 to 0 eV": 0.079, "0 to 0.3 eV": 0.23, "0 to 1.5 eV": 0.47}, "shares_at_the_fermi_level_percent": {"Dy 5d": 64, "Pb 6p": 20, "Ag 4d": 6, "Pb 6s": 1, "the rest": 9}, "states_at_the_fermi_level_per_eV_per_atom_of_its_element": {"Dy 5d": 0.24, "Ag 4d": 0.022, "Pb 6s": 0.004, "Pb 6p": 0.077}}, "structure": {"cell": {"a": 4.764, "c": 7.505}, "sites": [["Dy", "2a", 0, 0, 0], ["Ag", "2b", "1/3", "2/3", 0.1803], ["Pb", "2b", "1/3", "2/3", 0.7806]], "relaxed_in": "r²SCAN", "starting_structure": "a calculated one from the Materials Project"}, "ground_state": {"method": "r²SCAN", "program": "our DFT code", "energy_above_hull_meV_per_atom": 0, "magnetic_order_without_4f_moments": "none"}, "notes_on_the_results": {"notes": ["Within 1.5 eV of the Fermi level the density of states, per eV and atom and averaged over about 0.1 eV, is highest (1.04) at the lower end of that range. Within 1.5 eV of the Fermi level it is lowest (0.070) at −0.20 eV.", "The remaining notes are on the crystal's structure and ground state.", "Learned potentials relaxed some other structures of this formula and put them higher, and DFT didn't calculate them, so one may still be lower."]}, "run_times": {"this_property": ["Our DFT code, r²SCAN single point with density of states (6 atoms, 405 k-points, 2,304-point k-mesh for the density of states): 44 s on 4 vCPUs (AMD EPYC)."]}}